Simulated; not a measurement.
{"formula": "AgMnBr5", "space_group": "P1", "property": "effective masses", "method": {"name": "r²SCAN+U+rVV10 without spin–orbit coupling or phonons, as the bare bands' conductivity masses, averaged over each edge's carriers at 300 K", "program": "The DFT code and BoltzTraP2 26.3.1"}, "notes": ["A carrier's mass is the harmonic mean over directions.", "The distance to the next band is the least at one k-point, among the states within 0.1 eV of the edge.", "The moments are held in their order, which a real crystal may have lost at 300 K. Another order, even of nearly the same energy, can halve or double a heavy mass.", "Values are capped at 50 mₑ. A heavier mass is only rough, and the interpolation's noise can make it far too light.", "These masses can depend strongly on the U, and with the same U two codes differed by a quarter in one of our tests. Real carriers in such a crystal may hop as small polarons, which are left out.", "The remaining notes are on the crystal's structure and ground state.", "In our tests on five chlorides and bromides, the gap in r²SCAN with a U was up to 1.5 eV too narrow.", "r²SCAN+U+rVV10 can choose the wrong magnetic order, or give one to a crystal that really has none."], "caution": "Some of these results are doubtful; see the notes after them.", "values": {"electron_mass_mₑ": 17, "electron_masses_by_direction_mₑ": {"at 14° from the normal to the bc plane": 9.9, "at 2° from b": 15, "normal to the ab plane": "over 50"}, "electron_mass_within_layers_mₑ": 17, "electron_density_of_states_mass_mₑ": 9.3, "effective_density_of_conduction_states_at_300_K_per_cm3": 7.1e+20, "distance_to_the_next_conduction_band_of_its_spin_eV": 0.02, "hole_mass_mₑ": 7.6, "hole_masses_by_direction_mₑ": {"at 6° from [110]": 4.3, "at 14° from the normal to the ab plane": 9.5, "at 14° from [1−10]": 18}, "hole_mass_within_layers_mₑ": 8.0, "hole_density_of_states_mass_mₑ": 6.3, "effective_density_of_valence_states_at_300_K_per_cm3": 4e+20, "distance_to_the_next_valence_band_of_its_spin_eV": 0.01}, "structure": {"cell": {"a": 6.351, "b": 6.81, "c": 10.639, "alpha": 108.65, "beta": 97.11, "gamma": 105.13}, "sites": [["Ag", "1a", 0, 0, 0], ["Ag", "1a", 0.2639, 0.0592, 0.4532], ["Mn", "1a", 0.5815, 0.0018, 0.7652], ["Mn", "1a", 0.6688, 0.9974, 0.2468], ["Br", "1a", 0.027, 0.2557, 0.2459], ["Br", "1a", 0.2875, 0.7667, 0.2279], ["Br", "1a", 0.3, 0.6893, 0.5911], ["Br", "1a", 0.3937, 0.253, 0.715], ["Br", "1a", 0.4386, 0.0543, 0.9952], ["Br", "1a", 0.6125, 0.3159, 0.4124], ["Br", "1a", 0.7201, 0.6925, 0.0716], ["Br", "1a", 0.817, 0.7581, 0.7518], ["Br", "1a", 0.8487, 0.8941, 0.4471], ["Br", "1a", 0.9309, 0.3073, 0.8872]], "relaxed_in": "r²SCAN+U+rVV10 (U = 1.7 eV on Mn)", "starting_structure": "a calculated one from the Alexandria database"}, "ground_state": {"method": "r²SCAN+U+rVV10", "program": "dft", "energy_above_hull_meV_per_atom": 117, "magnetic_order": "antiferromagnetic"}, "notes_on_the_results": {"notes": ["Electrons: 9.88 mₑ at 14° from the normal to the bc plane, 15.3 at 2° from b and 70 normal to the ab plane, with a harmonic mean of 16.6. Within the layers the mass runs from 10.1 mₑ at 4° from a to 47.1 at 11° from c, with a harmonic mean of 16.7. Their density-of-states mass, with all bands and valleys, is 9.29 mₑ. At the edge's own wavevector, the next band of its spin lies 0.09 eV higher. Among the states within 0.1 eV of the edge, that vertical distance falls to about 0.02 eV.", "The gap of these bands, 0.28 eV, is well under HSE06's, 0.91, but HSE06 can overstate the gaps of such compounds, so either may be the nearer.", "The real crystal may be a metal, without these band edges.", "The magnetic cell is twice as large as the crystal's primitive cell. That folds the bands, so the next band can be the same one, brought from another wavevector.", "The remaining notes are on the crystal's structure and ground state.", "The crystal's relaxation began in space group C2/c with 14 atoms in the primitive cell, and didn't keep that symmetry.", "The pattern of the opposed spins is in doubt, since the order that was lowest in rougher runs seems to lack a change of structure by which the ground state gained."], "on_the_method": {"known_error": "We have no test on magnets or on bands as narrow as its electrons' and holes', whose masses depend strongly on the functional and the U, and whose real carriers often hop as small polarons."}}, "run_times": {"this_property": ["r²SCAN+U+rVV10 single point with band energies, 8 runs (28 atoms, 54 k-points, spin-polarised): from 84 s (bands at 1 k-point) to 8.4 min (bands at 160 k-points) on 16 vCPUs, summing to 32 min.", "BoltzTraP2, band interpolation and Boltzmann transport (28 atoms, 24 bands, 276 irreducible k-points): 5 s on 4 vCPUs (Intel Xeon).", "Together these used 8.7 vCPU-hours."]}}